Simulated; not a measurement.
{"formula": "MgZn7O8", "space_group": "Cm", "property": "spontaneous polarisation and its reversal", "method": {"name": "r²SCAN, by the Berry phase along a path from a relaxed non-polar structure, at 0 K", "program": "The DFT code, with our own scripts for that structure, the path, the branch and the barrier", "known_error": "In our tests on 22 ferroelectric phases, the polarisation at 0 K was typically 28% from the one measured at finite temperature and usually too high, by half or more in all five with barriers under 5 meV per atom. At worst it was 6.6 times the measured one in SrBi₂Ta₂O₉ and 3.5 times in Sn₂P₂S₆, or 1.9 and 2.3 times other published values, which we took up only after seeing those misses. No measurement tests the barrier or the field."}, "notes": ["The polarisation by this route is the change from the reference, a non-polar structure halfway to the reversed crystal, on the one branch that the Berry phase follows over 7 points of a path from there to the crystal, which are interpolated and not relaxed. It is the charge that this route carries, and one that moves other atoms, or turns whole molecules, can give another size or the opposite sign.", "A reference has to be non-polar with this model's order of the atoms, which can rule out the usual route, so the disordered alloy's barrier may be far lower. Two orders of one nitride alloy gave us 169 and 404 meV per atom.", "The components add as vectors along the cell's oblique axes, and so aren't projections.", "The reference was relaxed with its symmetry held, and is given with its own axes, origin and order of sites.", "The reference is the top of the path. Another route could be easier.", "The ideal field comes from the path's steepest slope of the energy against the polarisation, with the whole crystal turning over at once. Real crystals switch at far lower fields, by moving the walls between domains, if they don't break down first.", "Of four far references that were found, DFT was given only the two that a learned potential, PET-OMat, chose after relaxing each itself. No value here is the potential's.", "Beside a near reference, a far one is taken for the top of the polar well only where a firm path with a low barrier leads to it.", "The remaining notes are on the crystal's structure and ground state.", "The gap of an oxide of Zn, Cd, In or tetravalent Sn in r²SCAN is often half the real one."], "caution": "Some of these results are doubtful; see the notes after them.", "structure": {"cell": {"a": 10.398, "b": 6.478, "c": 7.649, "beta": 132.82}, "sites": [["Mg", "2a", 0, 0, 0], ["Zn", "2a", 0.0854, 0, 0.6678], ["Zn", "2a", 0.5023, 0, 0.0019], ["Zn", "2a", 0.5832, 0, 0.6656], ["Zn", "4b", 0.2499, 0.2514, 0.4994], ["Zn", "4b", 0.3349, 0.2482, 0.167], ["O", "2a", 0.1894, 0, 0.9999], ["O", "2a", 0.2754, 0, 0.6672], ["O", "2a", 0.6926, 0, 0.0006], ["O", "2a", 0.775, 0, 0.6682], ["O", "4b", 0.0245, 0.2493, 0.166], ["O", "4b", 0.441, 0.2505, 0.5001]], "relaxed_in": "r²SCAN", "starting_structure": "an ordered model of a disordered alloy, made by putting other elements into a structure from the Materials Project or the Crystallography Open Database and relaxing it with the learned potential PET-OMat"}, "values": {"spontaneous_polarisation_μC_per_cm2": null, "switching_barrier_upper_bound_meV_per_atom": 168, "polar_well_depth_upper_bound_meV_per_atom": 168, "ideal_switching_field_upper_bound_MV_per_cm": 106, "polarisation_by_this_route_μC_per_cm2": 39.7, "its_components_along_the_axes_μC_per_cm2": {"a": 39.7, "c": 0.0}, "quanta_between_branches_μC_per_cm2": {"a": 88.2, "c": 64.9}, "shifts_along_the_polarisation_Å": {"Mg": -0.69, "Zn1": 0.41, "Zn2": 0.67, "Zn3": 0.82, "Zn4": 0.62, "Zn5": -0.05, "O1": -0.4, "O2": -0.01, "O3": 0.41, "O4": -0.01, "O5": 0.0, "O6": 0.01}, "reference_band_gap_eV": 1.58, "reference_energy_above_the_crystal_meV_per_atom": 168, "reference_structure": {"space_group": "P-1", "cell": {"a": 5.552, "b": 6.328, "c": 6.394, "alpha": 61.69, "beta": 79.94, "gamma": 64.7}, "sites": [["Mg", "1a", 0, 0, 0], ["Zn", "1d", 0.5, 0, 0], ["Zn", "2i", 0.2101, 0.5074, 0.5668], ["Zn", "2i", 0.2589, 0.4565, 0.0778], ["Zn", "2i", 0.2923, 0.9228, 0.5539], ["O", "2i", 0.1726, 0.3014, 0.9027], ["O", "2i", 0.2469, 0.2841, 0.4226], ["O", "2i", 0.2482, 0.8198, 0.3322], ["O", "2i", 0.324, 0.7807, 0.8937]]}}, "ground_state": {"method": "r²SCAN", "program": "dft", "energy_above_hull_meV_per_atom": 12, "magnetic_order": "none"}, "notes_on_the_results": {"notes": ["The polarisation is given as this route's and not as the crystal's, since another route gives a different one, and might be the easier if the paths were relaxed.", "The shifts of the crystal's sites run from the reference to the crystal, and are measured from the mean of the O atoms. The largest shift in any direction is 1.16 Å, of Mg.", "The path has a gap at every point that was calculated.", "The search went on to far references, which take a large shear, or a shift of over 1.2 Å for some atom or 0.56 Å as a root mean square. Their paths' values are printed only for comparison, since a real crystal may well not switch by so long a route.", "A far one, in space group Fm-3m, lies 77.2 meV per atom above the crystal. Its unrelaxed path's barrier is 162 meV per atom, and it carries 83.8 μC/cm²."]}, "run_times": {"this_property": ["r²SCAN relaxation, 5 runs (16 atoms): from 7 s (6×6×6 k-mesh, 2 steps) to 27 s (4×4×4 k-mesh, 18 steps) on 16 vCPUs (AMD EPYC), summing to 60 s.", "r²SCAN relaxation, 2 runs (16 atoms): 11 s (75 k-points, 5 steps) and 14 s (45 k-points, 10 steps) on 4 vCPUs (AMD EPYC).", "r²SCAN single point, 2 runs (16 atoms): 9 s (252 k-points) and 11 s (245 k-points) on 16 vCPUs (AMD EPYC).", "r²SCAN single point with band energies (16 atoms, 60 k-points, bands at 203 k-points): 11 s on 16 vCPUs (AMD EPYC).", "r²SCAN single point with band energies, 3 runs (16 atoms): from 6 s (75 k-points, bands at 3 k-points) to 11 s (75 k-points, bands at 59 k-points) on 4 vCPUs (AMD EPYC), summing to 28 s.", "r²SCAN single point with Berry-phase polarisation, 10 runs (16 atoms, 6×6×6 k-mesh): 36 to 57 s each on 16 vCPUs (AMD EPYC), summing to 7.6 min.", "r²SCAN single point with Berry-phase polarisation, 7 runs (16 atoms, 6×6×6 k-mesh): 36 to 84 s each on 4 vCPUs (AMD EPYC), summing to 8.8 min.", "The learned potential PET-OMat, screening of polarisation-switching paths (16 atoms, 4 paths): 24 s on 4 vCPUs (Intel Xeon).", "Together these used 3.1 vCPU-hours."]}}